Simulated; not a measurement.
{"series": "Core levels of the products of the adsorption of oxidants on bare β-Si₃N₄(0001)", "what_changes": "the oxidant", "about": "These values are gathered from the members' own records, and the series may have further members that aren't given here. A pair of members is compared in the methods that have both. The methods disagree on it if two put it in opposite orders, each by more than any stated margin, and it's otherwise too close to tell if one is within that margin. Signs are counted likewise. A percentage is null where the mean size is within the margin. Agreement between methods doesn't show that they're right.", "quantities": [{"quantity": "O 1s binding energy from the clean face's vacuum level, in eV", "methods_and_checks": ["Plane-wave PAW DFT in VASP 6.6.1, as the difference of total energies with and without a core hole, corrected on a surface for the hole's periodic images. Each functional takes the same structure, which r²SCAN+rVV10 in our DFT code relaxed, mostly from a learned potential's proposal. Each element's binding energies are tied to one measured line, so the functionals' agreement on their size shows little, and it's their changes between members that test them. The runs have a frozen core, and on our test molecules r²SCAN's 2p shifts of Al, Si, P and S were on average 6 to 7% larger than all-electron PySCF's, by up to 0.6 eV, and some metals' were off by as large a share or more. A small shift whose initial- and final-state parts nearly cancel can be off by a larger one. A member with unlike atoms of an element gives the sort that its note names. Unless the quantity names an element, that atom can be of another element from one member to the next, as the one that binds comes first. Outside metals each face has its own zero, its vacuum level, so a change of binding energy between faces includes that of their potentials, and spectra wouldn't show it as it stands. Members can differ in their site and coverage, and their own records have the known errors."], "members": [{"member": "H2O", "note": "1s of O in OH, bonded to H, and to Si of the surface; its sort is unchecked against measurements", "r²SCAN": 537.04, "HSE06": 536.98, "PBEsol": 537.08}, {"member": "H2O2", "note": "1s of O in OH, bonded to H, and to Si of the surface; its sort is unchecked against measurements", "r²SCAN": 536.53, "HSE06": 536.83, "PBEsol": 536.25}, {"member": "O3", "note": "1s of O, bonded to 2 Si of the surface; its sort is unchecked against measurements", "r²SCAN": 537.27, "HSE06": 537.25, "PBEsol": 537.31}], "agreement": {"margin": 0.1, "all methods": {"on_each_member's_sign": {"agree": 3, "disagree": 0}, "on_each_pair's_order": {"agree": 3, "disagree": 0}}, "HSE06 against r²SCAN": {"on_each_member's_sign": {"agree": 3, "disagree": 0}, "on_each_pair's_order": {"agree": 3, "disagree": 0}, "mean_difference": 0.0733, "mean_absolute_difference_as_percent_of_the_mean_size": 0.0, "mean_absolute_difference_in_changes_between_members_as_percent_of_their_mean_size": 48.6}, "PBEsol against r²SCAN": {"on_each_member's_sign": {"agree": 3, "disagree": 0}, "on_each_pair's_order": {"agree": 3, "disagree": 0}, "mean_difference": -0.0667, "mean_absolute_difference_as_percent_of_the_mean_size": 0.0, "mean_absolute_difference_in_changes_between_members_as_percent_of_their_mean_size": 43.2}}}, {"quantity": "shift of the named atom's line from the free molecule's, in eV", "methods_and_checks": ["Plane-wave PAW DFT in VASP 6.6.1, as the difference of total energies with and without a core hole, corrected on a surface for the hole's periodic images. Each functional takes the same structure, which r²SCAN+rVV10 in our DFT code relaxed, mostly from a learned potential's proposal. Each element's binding energies are tied to one measured line, so the functionals' agreement on their size shows little, and it's their changes between members that test them. The runs have a frozen core, and on our test molecules r²SCAN's 2p shifts of Al, Si, P and S were on average 6 to 7% larger than all-electron PySCF's, by up to 0.6 eV, and some metals' were off by as large a share or more. A small shift whose initial- and final-state parts nearly cancel can be off by a larger one. A member with unlike atoms of an element gives the sort that its note names. Unless the quantity names an element, that atom can be of another element from one member to the next, as the one that binds comes first. Outside metals each face has its own zero, its vacuum level, so a change of binding energy between faces includes that of their potentials, and spectra wouldn't show it as it stands. Members can differ in their site and coverage, and their own records have the known errors."], "members": [{"member": "H2O", "note": "1s of O in OH, bonded to H, and to Si of the surface; counted from free H2O's O bonded to 2 H; its sort is unchecked against measurements", "r²SCAN": -2.86, "HSE06": -2.92, "PBEsol": -2.82}, {"member": "H2O2", "note": "1s of O in OH, bonded to H, and to Si of the surface; counted from free H2O2's O bonded to H and O; its sort is unchecked against measurements", "r²SCAN": -4.35, "HSE06": -4.06, "PBEsol": -4.72}, {"member": "O3", "note": "1s of O, bonded to 2 Si of the surface; counted from free O3's O bonded to O; its sort is unchecked against measurements", "r²SCAN": -4.48, "HSE06": -4.5, "PBEsol": -4.47}], "agreement": {"margin": 0.1, "all methods": {"on_each_member's_sign": {"agree": 3, "disagree": 0}, "on_each_pair's_order": {"agree": 2, "disagree": 1}}, "HSE06 against r²SCAN": {"on_each_member's_sign": {"agree": 3, "disagree": 0}, "on_each_pair's_order": {"agree": 3, "disagree": 0}, "mean_difference": 0.07, "mean_absolute_difference_as_percent_of_the_mean_size": 3.2, "mean_absolute_difference_in_changes_between_members_as_percent_of_their_mean_size": 21.6}, "PBEsol against r²SCAN": {"on_each_member's_sign": {"agree": 3, "disagree": 0}, "on_each_pair's_order": {"agree": 2, "disagree": 1}, "mean_difference": -0.107, "mean_absolute_difference_as_percent_of_the_mean_size": 3.6, "mean_absolute_difference_in_changes_between_members_as_percent_of_their_mean_size": 25.3}}}, {"quantity": "shift from the substrate's own line, of a surface atom that the species has changed, in eV", "methods_and_checks": ["Plane-wave PAW DFT in VASP 6.6.1, as the difference of total energies with and without a core hole, corrected on a surface for the hole's periodic images. Each functional takes the same structure, which r²SCAN+rVV10 in our DFT code relaxed, mostly from a learned potential's proposal. Each element's binding energies are tied to one measured line, so the functionals' agreement on their size shows little, and it's their changes between members that test them. The runs have a frozen core, and on our test molecules r²SCAN's 2p shifts of Al, Si, P and S were on average 6 to 7% larger than all-electron PySCF's, by up to 0.6 eV, and some metals' were off by as large a share or more. A small shift whose initial- and final-state parts nearly cancel can be off by a larger one. A member with unlike atoms of an element gives the sort that its note names. Unless the quantity names an element, that atom can be of another element from one member to the next, as the one that binds comes first. Outside metals each face has its own zero, its vacuum level, so a change of binding energy between faces includes that of their potentials, and spectra wouldn't show it as it stands. Members can differ in their site and coverage, and their own records have the known errors."], "members": [{"member": "H2O", "note": "2p3/2 of surface Si bonded to 3 N, and to O of the species; its sort is unchecked against measurements", "r²SCAN": 0.41, "HSE06": 0.43, "PBEsol": 0.39}, {"member": "H2O2", "note": "2p3/2 of surface Si bonded to 3 N, and to O of the species; its own record has a doubt; its sort is unchecked against measurements", "HSE06": 0.01, "PBEsol": -0.51}, {"member": "O3", "note": "2p3/2 of surface Si bonded to 3 N, and to O of the species; the mean of 1 at -0.39 and 2 at 0.44 in r²SCAN; its sort is unchecked against measurements", "r²SCAN": 0.16, "HSE06": 0.19, "PBEsol": 0.15}]}]}